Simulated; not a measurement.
{"material": "MnAs on AlGaN₂(0001)", "family": "contacts to nitride semiconductors", "design": {"semiconductor": "AlGaN2", "face": "(0001)", "contact": "MnAs"}, "method": "Our DFT code. The contact is strained by up to 7% to fit the semiconductor's face, in up to eight orientations. For each, the learned potential PET-MAD searches where the two crystals end and how their outer atoms lie. Cells are ranked by its interface energy plus its energy for straining 1 nm of the contact. The lowest four, of those within 0.4 J/m² of the lowest, are relaxed in r²SCAN with PAW at 480 eV. Each alternates semiconductor and contact, with no vacuum and two interfaces, which are searched separately. Unless the face is polar, its barrier is the mean of the two. The electrostatic potential in the semiconductor's middle places the bulk's HSE06 band edges against r²SCAN's Fermi level, and the result is the mean over the cells. A cell's k-mesh is shifted to leave out the zone's centre and its other high-symmetry points, so that r²SCAN's narrow gap holds the Fermi level back less. VASP supplied the edges' small steps from the k-mesh to the true extrema, and the valence edge's rise by spin–orbit coupling.", "check_against_measurements": {"summary": "This method failed its comparison with measurements on such contacts. Against published electron barriers of 13 contacts on GaN and AlN, it was 1.16 eV off (root mean square), though studies of n-type and p-type layers differ by more than that among themselves. Within one study, the difference between two contacts was 1.00 eV off, which is worse than the 0.42 eV of predicting none. AlGaN₂, BN, most compounds and interface energies are unchecked. That comparison came before the search was made to favour stoichiometric faces, and a rerun of most of its cases was still worse than predicting none. The calculated gaps of GaN and AlN are 3.15 and 5.61 eV, against a measured 3.43 (Liu et al., MRS Proceedings) and 6.02 (Physical Review B 82, 075208, 2010). So these values are this method's, and aren't known to be a real contact's.", "properties": {}}, "no_result": "1 of its 1 cells gave no result, as their electrons didn't reach self-consistency, their distances or energies were impossible, or their runs were lost.", "run_times": ["structure search with the learned potential PET-MAD (106 atoms): 655 s on 16 vCPUs (AMD EPYC)."]}